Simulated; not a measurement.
{"formula": "CaV(PO4)2", "space_group": "C2/m", "property": "refractive index and optical absorption", "method": {"name": "r²SCAN+U by independent particles, moved to HSE06's gap, without excitons, local fields, phonons or spin–orbit coupling", "program": "dft", "known_error": "We have no test on magnets, and in our tests on 54 other crystals with direct gaps over 1.2 eV, it missed the refractive index measured below the gap by 3% on average."}, "notes": ["In a magnet one shift for all transitions is crude, and those within an ion's own shell, which colour many such crystals, are missing.", "The onsets share the error of HSE06's gap. In our tests on seven magnetic oxides of Ti or V, HSE06's gap was 0.9 to 2.2 eV wider than the measured one.", "The remaining notes are on the crystal's structure and ground state.", "r²SCAN+U can choose the wrong magnetic order, or give one to a crystal that really has none.", "A U can give moments to a compound with one d electron that really has none, as it does the metal SrVO₃, and VO₂, whose ions really pair."], "caution": "Some of these results are doubtful; see the notes after them.", "values": {"refractive_index_at_long_wavelengths": 1.85, "electronic_permittivity": 3.41, "refractive_index_at_589_nm": 1.9, "refractive_index_at_589_nm_by_polarisation": {"at 15° from b": 1.84, "at 23° from c": 1.84, "at 20° from a": 2.02}, "birefringence_at_long_wavelengths": 0.154, "birefringence_at_589_nm": 0.18, "abbe_number": 20, "onset_of_direct_absorption_at_1_per_μm_eV": 3.66, "onset_above_band_gap_eV": 0.52, "onset_of_direct_absorption_at_10_per_μm_eV": 4.07, "direct_absorption_at_589_nm_per_μm": 0, "efficiency_of_an_ideal_solar_cell_0.5_μm_thick_by_direct_absorption_percent": 1.3}, "structure": {"cell": {"a": 7.852, "b": 5.22, "c": 7, "beta": 92.86}, "sites": [["Ca", "2a", 0, 0, 0], ["V", "2c", 0, 0, 0.5], ["P", "4i", 0.3641, 0, 0.7261], ["O", "4i", 0.2298, 0, 0.5554], ["O", "4i", 0.2889, 0, 0.9186], ["O", "8j", 0.0266, 0.2554, 0.2953]], "relaxed_in": "r²SCAN+U (U = 1 eV on V)", "starting_structure": "a calculated one from the Open Quantum Materials Database"}, "ground_state": {"method": "r²SCAN+U", "program": "dft", "energy_above_hull_meV_per_atom": 0, "magnetic_order": "antiferromagnetic"}, "notes_on_the_results": {"notes": ["Every transition is moved up by 1.57 eV, which makes the least direct gap 3.21 eV, as in HSE06. The band gap in HSE06 is 3.14 eV, and without phonons nothing is absorbed between the two.", "The transition across r²SCAN+U's least direct gap is forbidden or nearly so: its Kane energy 2|p|²/m is under 0.01 eV. No transition at that point up to 3.0 eV higher has a mean Kane energy of 1 eV.", "Direct absorption that is under 1 per μm, but can still matter in a thick piece, begins at the least direct gap of 3.21 eV.", "Some polarisation reaches 1 per μm at 3.23 eV, but from 3.46 to 3.64 eV none does, and only at 3.93 eV do they all. The first polarisation lies at 10° from b and the last at 28° from a, 85° apart. In between, the strongest absorption falls back to 0.03 per μm, at 3.59 eV.", "Up to 10 eV, the mean ε₂, smoothed, has peaks of 3.2 at 4.7 eV, 2.2 at 5.6 eV, 1.8 at 7.1 eV and 1.9 at 8.2 eV.", "Sunlight (AM1.5G) offers 1.2 mA/cm² above the band gap of 3.14 eV, of which a film 500 nm thick on a mirror, with no reflection at its front, absorbs 0.5 by direct transitions. With only the radiative loss of a perfect absorber with that gap, a film's efficiency would be 1.3%.", "A weaker band lies below the main absorption, and the onset at 1 per μm may be either's."]}, "run_times": {"this_property": ["HSE06 single point with band energies (24 atoms, 32 k-points, bands at 2 k-points, spin-polarised): 48 s on 16 vCPUs (AMD EPYC).", "r²SCAN+U single point with independent-particle optics, 2 runs (24 atoms, 144 k-points, spin-polarised): 41 s (1 k-point for the optics, 53 empty bands) and 18 min (86 empty bands) on 16 vCPUs.", "Together these used 5.3 vCPU-hours."]}}